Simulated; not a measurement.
{"step": "CHC* → CH* + C*", "face": "Al₃Ti(110)", "about": "Part of a network of reactions for the thermal atomic layer deposition of Al3Ti on itself. The slab was cut from the crystal at rev-vdW-DF2's lattice (a = 3.833, c = 8.610 Å), and is 8.1 Å thick, with its lowest 57% of atoms held and Al outermost. In rev-vdW-DF2 it had the lowest surface energy of 23 endings of 9 low-index faces that aren't polar, each in its smallest cell, at chemical potentials midway between those of the film's equilibria with its two neighbouring solids. In rev-vdW-DF2's tests of this slab with Cl, CO and an adatom, a finer k-mesh than the energies' moved an energy of adsorption by up to 0.03 eV (1.9%), a wider cell (where the site was the same) by 0.007 eV (0.5%), and more held layers by 0.07 eV (4.5%), where the percentages are of those energies' mean size.", "method": "Plane-wave PAW DFT in our DFT code. rev-vdW-DF2 made the structures and vibrations, from starts that learned potentials proposed, and r²SCAN+rVV10, optB88-vdW and RPBE are single points on those structures. optB88-vdW is close kin to rev-vdW-DF2, so their agreement shows little, and RPBE has no dispersion, so it binds large fragments too weakly. A star marks what is adsorbed. Each fragment is alone in its cell on a clean face, where a film that grows is crowded and rough. Energies are electronic, with no zero-point energy unless they say so. The slab is Al66Ti18, with its lowest 48 atoms held, in a cell of 1.40 nm² by 22.5 Å, with a dipole correction. Its k-mesh is 2×2 shifted for structures and 3×3 shifted for energies, which are extrapolated from a Gaussian smearing of 0.2 eV. Each energy had a search for lower electronic states. rev-vdW-DF2's also tested for a magnet, and the other methods have spin only where it found one. Wavenumbers are with the slab held still, so by the reduced mass the stretch of a bond to one of its atoms is too low, by up to about half where that atom is much the lighter. Reactants and products are each at their lowest found, and apart, from runs that aren't among those timed here. Atoms count as bonded within 1.22 times the sum of their covalent radii plus 0.1 Å, and hollows of different stacking aren't told apart.", "search": "The learned potential PET-MAD began 18 scans and 40 guesses with the bonds half made, and refined the lowest, which it also tried at 24 other places. Another learned potential climbed from 32 copies of the lowest tops. DFT tried 1 of the lowest paths, and a lower one may exist. Moves between sites and conformers are taken to be faster than the step. One calculator jumped between all these structures, which is the likely cause of any warning on its trajectory's energy.", "known_errors": ["Against 15 barriers of small molecules on Ru, Rh, Ir and NiAl, derived from measurements (three are those of functionals that match molecular beams, one of them RPBE), the mean absolute error was 0.41 eV (46% of the mean size) in rev-vdW-DF2, 0.50 (55%) in r²SCAN+rVV10, 0.35 (39%) in optB88-vdW and 0.16 (18%) in RPBE. On average rev-vdW-DF2 put the 7 from the gas 0.56 eV (77%) too low, the 5 splittings on the surface 0.29 eV (31%) too low and the 3 recombinations 0.28 eV (22%) too high. In rev-vdW-DF2, 29 differences between them of over 0.2 eV (0.87 on average) were 58% off, and 86% had the right sign. So rev-vdW-DF2 missed our pass mark (0.2 eV and 25%, with differences under 50% off and 85% right in sign). RPBE met it. Trends between faces are barely tested. No measured case had a halogen, a precursor or a large ligand, or was on Mo or a silicide.", "A random 162 steps were searched again on PET-MAD alone, about three times as hard and from another seed. In rev-vdW-DF2 its top was over 0.1 eV lower (about 14% of a typical barrier) in 24, and that much higher in 11. Only 10 of the lower ones were converged saddles that lead to the products, and those were at most 0.5 eV lower.", "As a test of the program alone, VASP made r²SCAN+rVV10 single points on the same structures for 1099 steps of smaller fragments without spin. Its barriers differed from our DFT code's by a mean 0.004 eV (0.6% of their mean size), and by at most 0.03."], "outcome": "The top is a saddle that was converged on DFT's forces, with a negative curvature along its mode. DFT relaxations from its two sides gave the structures before and after it. Those could stop at 0.05 eV/Å, so either may be a shelf and no true minimum.", "top_above_the_reactants_eV": {"rev-vdW-DF2": 0.87, "r²SCAN+rVV10": 0.93, "optB88-vdW": 0.78, "RPBE": 0.9, "range": "0.15 eV, 17% of their mean size (0.15 eV without RPBE)"}, "reaction_energy_eV": {"rev-vdW-DF2": 0.39, "r²SCAN+rVV10": 0.35, "optB88-vdW": 0.33, "RPBE": 0.49, "range": "0.16 eV, 41% of their mean size (0.06 eV without RPBE)", "signs": "agree"}, "rates": {"about": "By transition-state theory, at kT/h over the highest in free energy of the top and the two sides, with no tunnelling, diffusion or count of equivalent paths. Where two fragments meet, a constant is per site, and is to be multiplied by both coverages. The adsorbate's atoms vibrate harmonically on a rigid slab, with imaginary modes and those under 50 cm⁻¹ raised to that, which understates the entropy of what is loosely bound.", "°C": [200, 300, 400], "forward": {"rev-vdW-DF2_zero_point_change_to_the_top_eV": -0.04, "rev-vdW-DF2_prefactor_over_the_top_at_300_°C_per_s": "6.0e+12", "log10_rate_constant_per_s": {"rev-vdW-DF2": [3.9, 5.5, 6.6], "r²SCAN+rVV10": [3.3, 5.0, 6.2], "optB88-vdW": [4.9, 6.3, 7.3], "RPBE": [3.6, 5.3, 6.4], "range": [1.6, 1.3, 1.1], "range_without_RPBE": [1.6, 1.3, 1.1]}}, "backward": {"rev-vdW-DF2_zero_point_change_to_the_top_eV": -0.01, "rev-vdW-DF2_prefactor_over_the_top_at_300_°C_per_s": "6.7e+12", "log10_rate_constant_per_s": {"rev-vdW-DF2": [7.8, 8.7, 9.3], "r²SCAN+rVV10": [6.8, 7.9, 8.6], "optB88-vdW": [8.2, 9.0, 9.6], "RPBE": [8.5, 9.3, 9.9], "range": [1.7, 1.4, 1.3], "range_without_RPBE": [1.4, 1.1, 1.0]}}}, "in_rev-vdW-DF2": {"apart": {"CHC*": "C to 3 Al and 1 Ti; C to 2 Al and 1 Ti", "CH*": "C to 3 Al and 1 Ti", "C*": "C to 3 Al and 1 Ti"}, "along_the_path": {"before": {"eV_against_the_top_on_the_structures_mesh": -0.73, "parting_C1–C2_Å": 1.47, "bonded": "C to 2 Al and 1 Ti (×2)"}, "top": {"eV_against_the_top_on_the_structures_mesh": 0.0, "parting_C1–C2_Å": 2.23, "bonded": "C to 2 Al and 1 Ti (×2)"}, "after": {"eV_against_the_top_on_the_structures_mesh": -0.17, "parting_C1–C2_Å": 2.79, "bonded": "C to 2 Al and 1 Ti (×2)"}}, "at_the_top": {"bonds_to_the_slab_Å": {"C1–Ti(s)": [1.92], "C1–Al(s)": [1.94, 1.94], "C2–Al(s)": [1.98, 1.98], "C2–Ti(s)": [2.23]}, "own_bonds_Å": {"C2–H3": 1.1}, "bader_charge_e": -3.52, "bader_charges_e": {"C1": -1.92, "C2": -1.65, "H3": 0.05}, "work_function_eV": {"clean": 4.3, "with_it": 4.25}, "d_band_centre_of_the_bonded_atoms_when_clean_eV": 1.23, "largest_move_of_a_slab_atom_Å": 0.24, "wavenumbers_cm-1": "119 349 478 493 560 596 654 808 3018", "structure_Å": "C1 0.00 0.00 0.46; C2 0.00 -2.20 0.82; H3 0.00 -1.91 1.88; Ti(s) 0.00 -1.10 -1.12; Al(s) 1.49 1.20 0.14; Al(s) -1.49 1.20 0.13; Al(s) -1.46 -3.36 0.14; Al(s) 1.45 -3.36 0.14"}}, "doubts": ["Some of these results are doubtful; see the notes after them."], "notes_on_the_results": {"doubts": ["On a rigid slab the saddle has no imaginary mode, so its lowest one is left out of the rates."]}, "run_times": ["a search for a fragment's poses with the learned potential PET-MAD (87 atoms): 160 s on 16 vCPUs (AMD EPYC).", "a search for a step's saddles with the learned potential PET-MAD (87 atoms): 315 s on 16 vCPUs (AMD EPYC).", "rev-vdW-DF2 search for a saddle and its ends in our DFT code, with the learned potential PET-MAD choosing the steps (87 atoms): 285 s on 16 vCPUs (AMD EPYC).", "rev-vdW-DF2 relaxation of a slab in our DFT code (84 atoms): 22 s on 16 vCPUs (AMD EPYC).", "rev-vdW-DF2 single point on a slab in our DFT code, with a search for lower electronic states, 3 runs (84 to 87 atoms): 23 to 285 s each on 16 vCPUs (AMD EPYC, Intel Xeon).", "r²SCAN+rVV10 single point on a slab in our DFT code, with a search for lower electronic states, 2 runs (84 to 87 atoms): 74 to 110 s each on 16 vCPUs (AMD EPYC).", "optB88-vdW single point on a slab in our DFT code, with a search for lower electronic states, 2 runs (84 to 87 atoms): 43 to 105 s each on 16 vCPUs (AMD EPYC, Intel Xeon).", "RPBE single point on a slab in our DFT code, with a search for lower electronic states, 2 runs (84 to 87 atoms): 25 to 31 s each on 16 vCPUs (AMD EPYC).", "searches for saddles and their ends with a learned potential, and not DFT (87 atoms): 6 s on one shared H100.", "rev-vdW-DF2 force constants of an adsorbate by finite differences in our DFT code (87 atoms): 485 s on 16 vCPUs (Intel Xeon)."]}